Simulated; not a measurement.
{"formula": "Y4Au3Zn", "space_group": "Pmm2", "property": "plasma frequency and Fermi velocity", "method": {"name": "r²SCAN", "program": "The DFT code and BoltzTraP2 26.3.1", "known_error": "In our tests on 28 metals, its plasma frequencies missed the measured ones by 13% in the median and were mostly too high, most of all in the magnets Fe and FeSn, at 1.7 and 2.6 times the measured."}, "notes": ["BoltzTraP2 interpolated the bands from 477 irreducible k-points. The sums over the Fermi surface are at 300 K, without spin–orbit coupling. The plasma frequency is Drude's, unscreened. All electrons are taken to have one mean free path λ, which isn't calculated. Correlations that make electrons heavier are left out."], "structure": {"cell": {"a": 3.734, "b": 4.602, "c": 11.041}, "sites": [["Y", "1a", 0, 0, 0], ["Y", "1b", 0, 0.5, 0.2811], ["Y", "1c", 0.5, 0, 0.5], ["Y", "1d", 0.5, 0.5, 0.7775], ["Au", "1a", 0, 0, 0.7269], ["Au", "1b", 0, 0.5, 0.5522], ["Au", "1c", 0.5, 0, 0.2176], ["Zn", "1d", 0.5, 0.5, 0.0605]], "relaxed_in": "r²SCAN", "starting_structure": "a calculated one from the Alexandria database"}, "values": {"plasma_frequency_eV": 2.81, "rms_fermi_velocity_1e5_m_per_s": 2.89, "resistivity_times_mean_free_path_1e-16_ohm_m2": 20.7, "lowest_plasma_frequency_eV": 2.26, "highest_plasma_frequency_eV": 3.49, "resistivity_times_mean_free_path_along_best_axis_1e-16_ohm_m2": 13.9, "resistivity_times_mean_free_path_along_worst_axis_1e-16_ohm_m2": 27.5}, "ground_state": {"method": "r²SCAN", "program": "dft", "energy_above_hull_meV_per_atom": 15, "magnetic_order": "none"}, "notes_on_the_results": {"notes": ["The plasma frequency is 3.49 eV along a, 2.54 along b and 2.26 along c, with a root mean square of 2.81. On their own k-mesh, these sums have 0.86 states per eV and atom at the Fermi level.", "The resistivity times λ is 13.9 × 10⁻¹⁶ Ω m² along a, 27.5 along b and 27.5 along c, with a harmonic mean of 20.7."]}, "run_times": {"this_property": ["r²SCAN single point with band energies (8 atoms, 252 k-points, bands at 80 k-points): 28 s on 4 vCPUs (AMD EPYC).", "r²SCAN single point with band energies, 4 runs (8 atoms, 252 k-points): from 13 s (bands at 195 k-points) to 24 s (bands at 477 k-points) on 16 vCPUs (AMD EPYC), summing to 69 s.", "BoltzTraP2, band interpolation and Boltzmann transport, 3 runs (8 atoms, 7 bands): from 3 s (80 irreducible k-points) to 6 s (477 irreducible k-points) on 4 vCPUs (AMD EPYC), summing to 13 s.", "Together these used 21 vCPU-minutes."]}}